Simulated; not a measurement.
{"formula": "Sc2TeS", "space_group": "R3m", "property": "electron–phonon coupling and superconductivity", "method": {"name": "An attempt at harmonic phonons and their coupling to the electrons by linear response in PBEsol, with spin–orbit coupling, and then at the isotropic Eliashberg equations, with an assumed μ* of 0.13, the conventional value (arXiv:cond-mat/9604124), which we take at the phonons' root mean square energy", "program": "dft"}, "notes": ["The second relaxation has no spin–orbit coupling.", "It's in PBEsol since we don't run r²SCAN's linear response with spin–orbit coupling."], "caution": "Some of these results are doubtful; see the notes after them.", "values": {"electron_phonon_coupling_lambda": null, "superconducting_temperature_K": null}, "structure": {"cell": {"a": 3.809, "c": 20.165}, "sites": [["Sc", "3a", 0, 0, 0], ["Sc", "3a", 0, 0, 0.197], ["Te", "3a", 0, 0, 0.4306], ["S", "3a", 0, 0, 0.6013]], "relaxed_in": "r²SCAN", "starting_structure": "a calculated one from the Alexandria database"}, "ground_state": {"method": "r²SCAN", "program": "dft", "energy_above_hull_meV_per_atom": 41, "magnetic_order": "none"}, "notes_on_the_results": {"notes": ["No value is given. It is a semimetal or a poor metal, with a plasma energy of 1.1 eV in PBEsol, whose few carriers depend too much on the functional and the mesh.", "The run's numbers follow all the same. They may be far off.", "The DFT code relaxed the crystal again in PBEsol, where its volume is 4.0% smaller. Linear response gave its harmonic phonons and their coupling to the electrons, with spin–orbit coupling, on a mesh that stands for a supercell 13 Å wide. The electrons' smearing of 0.4 eV, with which the phonons were calculated, can hide a weak charge-density wave. For the sums over the Fermi surface, the phonons and their coupling were interpolated onto a much denser mesh.", "Coupling: λ = 0.07, with 0.12 states per eV per atom at PBEsol's Fermi level. The phonons that couple have a logarithmic mean of 22.3 meV and a root mean square of 26.8 meV, so λ⟨ω²⟩ = 48 meV². That product goes inversely as the mass of the atoms that move, so it weighs light atoms most, and compares the strength of scattering only between crystals of like masses. The highest phonon is 43.4 meV.", "Phonons under 25.7 meV give half of λ. By wavevector, the 16% of the zone that couples most strongly gives half. The three lowest of the 12 branches give 21%. By the atoms that move, Sc gives 0.04, Te gives 0.01 and S gives 0.01.", "Transition: the isotropic Eliashberg equations give none down to 0.1 K with an assumed repulsion of μ* = 0.13, or even 0.10.", "The coupling makes the electrons 1 + λ = 1.07 times as heavy, and with that their heat capacity over the temperature is γ = 1.21 mJ/(mol K²) per formula unit. The bands alone give a plasma energy of E = 1.1 eV and a Fermi speed of v = 0.28 × 10⁶ m/s, in the mean over directions. With no isotropic transition, no gap, penetration depth or coherence length is given.", "With an eighth of the points on the mesh for the Fermi surface, λ comes out 4% lower. The full mesh's density of states is within 3% of the converged one. The phonons' own mesh wasn't refined. The phonons were calculated directly at none of the wavevectors that would double the primitive cell, so an instability there could be missed.", "The remaining notes are on the crystal's structure and ground state.", "The crystal lies 41 meV per atom above another structure of this formula, one built by analogy with a form of Sc₂CTe, in space group P6_3/mmc.", "The ground state's bands, in r²SCAN, touch or overlap only slightly, and that functional can close a real gap."], "on_the_method": {"known_error": "In our tests on 11 heavy superconductors it gave 0.4 to 3.4 times the measured transition temperatures, and typically 0.8 times. Those runs had passed the checks that this one failed."}}, "run_times": {"this_property": ["PBEsol single point (4 atoms, 108 k-points): 5 s on 4 vCPUs (AMD EPYC).", "PBEsol relaxation (4 atoms, 500 k-points, 6 steps): 14 s on 4 vCPUs (AMD EPYC).", "PBEsol relaxation (4 atoms, 2,916 k-points, 4 steps): 11 s on 16 vCPUs (AMD EPYC).", "PBEsol+SOC DFPT electron–phonon coupling with its ground state, Boltzmann resistivity and Eliashberg equations (4 atoms, 675 k-points, 25-point q-mesh, 12,800-point fine k- and q-mesh): 2.2 h on 60 vCPUs (Intel Xeon).", "Together these used 130 vCPU-hours."]}}